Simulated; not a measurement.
{"step": "SiI3N(C(CH3)(NCH3))(CH3)* → Me-amd* + SiI3*", "abbreviations": {"Me-amd": "N,N'-dimethylacetamidinate, C4H9N2"}, "face": "MnP-type RhSi(011)", "about": "Part of a network of reactions for the thermal atomic layer deposition of RhSi on itself. The slab was cut from the crystal at rev-vdW-DF2's lattice (a = 5.570, b = 3.107, c = 6.393 Å), and is 7.0 Å thick, with its lowest 50% of atoms held and Si outermost. In rev-vdW-DF2 it had the lowest surface energy of 38 endings of 9 low-index faces that aren't polar, each in its smallest cell, at chemical potentials midway between those of the film's equilibria with its two neighbouring solids. In rev-vdW-DF2's tests of this slab with Cl, CO and an adatom, a finer k-mesh than the energies' moved an energy of adsorption by up to 0.02 eV (1.2%), and more held layers by 0.05 eV (3.8%), where the percentages are of those energies' mean size. The film is taken to be this form of the crystal, though it may grow in another, or be amorphous.", "method": "Plane-wave PAW DFT in our DFT code. rev-vdW-DF2 made the structures and vibrations, from starts that learned potentials proposed, and r²SCAN+rVV10, optB88-vdW and RPBE are single points on those structures. optB88-vdW is close kin to rev-vdW-DF2, so their agreement shows little, and RPBE has no dispersion, so it binds large fragments too weakly. A star marks what is adsorbed. Each fragment is alone in its cell on a clean face, where a film that grows is crowded and rough. Energies are electronic, with no zero-point energy unless they say so. The slab is Rh48Si48, with its lowest 48 atoms held, in a cell of 1.58 nm² by 27.5 Å, with a dipole correction. Its k-mesh is 2×2 shifted for structures and 2×2 shifted for energies, which are extrapolated from a Gaussian smearing of 0.2 eV. Each energy had a search for lower electronic states. rev-vdW-DF2's also tested for a magnet, and the other methods have spin only where it found one. Wavenumbers are with the slab held still, so by the reduced mass the stretch of a bond to one of its atoms is too low, by up to about half where that atom is much the lighter. Reactants and products are each at their lowest found, and apart, from runs that aren't among those timed here. For a metal complex that any cycle doses, a whole silane, H2, O2, O3 and N2O, that is only among the forms in which it lands from the gas. Free molecules and solids were relaxed in rev-vdW-DF2 too, in cells and meshes of their own, and each method has one cutoff for them and the slab. Atoms count as bonded within 1.22 times the sum of their covalent radii plus 0.1 Å, and hollows of different stacking aren't told apart.", "search": "The learned potential PET-MAD began 36 scans and 80 guesses with the bonds half made, and refined the lowest. Another learned potential climbed from 32 copies of the lowest tops. DFT tried 4 of the lowest paths, and a lower one may exist. Moves between sites and conformers are taken to be faster than the step. One calculator jumped between all these structures, which is the likely cause of any warning on its trajectory's energy.", "known_errors": ["Against 15 barriers of small molecules on Ru, Rh, Ir and NiAl, derived from measurements (three are those of functionals that match molecular beams, one of them RPBE), the mean absolute error was 0.41 eV (46% of the mean size) in rev-vdW-DF2, 0.50 (55%) in r²SCAN+rVV10, 0.35 (39%) in optB88-vdW and 0.16 (18%) in RPBE. On average rev-vdW-DF2 put the 7 from the gas 0.56 eV (77%) too low, the 5 splittings on the surface 0.29 eV (31%) too low and the 3 recombinations 0.28 eV (22%) too high. In rev-vdW-DF2, 29 differences between them of over 0.2 eV (0.87 on average) were 58% off, and 86% had the right sign. So rev-vdW-DF2 missed our pass mark (0.2 eV and 25%, with differences under 50% off and 85% right in sign). RPBE met it. Trends between faces are barely tested. No measured case had a halogen, a precursor or a large ligand, or was on Mo or a silicide.", "A random 162 steps were searched again on PET-MAD alone, about three times as hard and from another seed. In rev-vdW-DF2 its top was over 0.1 eV lower (about 14% of a typical barrier) in 24, and that much higher in 11. Only 10 of the lower ones were converged saddles that lead to the products, and those were at most 0.5 eV lower.", "As a test of the program alone, VASP made r²SCAN+rVV10 single points on the same structures for 1099 steps of smaller fragments without spin. Its barriers differed from our DFT code's by a mean 0.004 eV (0.6% of their mean size), and by at most 0.03."], "outcome": "On the lowest proposed path DFT couldn't converge this step's saddle, so the barrier is only an estimate, which may be too high or too low. The top is no stationary point: DFT relaxed it with its reacting coordinates held where PET-MAD's path was highest, and with springs on any other bond within the adsorbate that was about to part. Its distances from the slab were held too, as a first relaxation slid away from that point or was otherwise unsound. ", "in_rev-vdW-DF2": {"apart": {"SiI3N(C(CH3)(NCH3))(CH3)*": "N to 1 Si; I to 1 Rh", "Me-amd*": "N to 1 Si (×2)"}, "at_the_top": {"bonds_to_the_slab_Å": {"N5–Si(s)": [1.76], "I17–Si(s)": [3.11], "I19–Rh(s)": [2.7, 2.91]}, "own_bonds_Å": {"C1–N5": 1.47, "N5–C6": 1.39, "C6–C7": 1.5, "C6–N11": 1.3, "N11–C12": 1.46, "N11–Si16": 2.29, "Si16–I17": 2.77, "Si16–I18": 2.52, "Si16–I19": 3.02}, "bader_charge_e": -0.89, "bader_charges_e": {"C1": 0.31, "N5": -1.42, "C6": 0.99, "C7": -0.0, "N11": -1.18, "C12": 0.3, "Si16": 0.89, "I17": -0.36, "I18": -0.45, "I19": -0.2}, "work_function_eV": {"clean": 4.84, "with_it": 4.92}, "d_band_centre_of_the_bonded_atoms_when_clean_eV": -2.06, "largest_move_of_a_slab_atom_Å": 0.24, "wavenumbers_cm-1": "25i 8i 14 22 35 42 49 51 75 84 109 114 116 136 142 177 187 212 227 241 266 287 324 348 419 494 594 613 828 929 988 1050 1053 1083 1093 1139 1140 1277 1347 1373 1402 1405 1411 1419 1421 1429 1439 1556 2855 2906 2926 2967 2977 2977 3010 3017 3023"}}, "notes": ["SiI3* has no energy, as it relaxed to SiI2* + I*.", "SiI3N(C(CH3)(NCH3))(CH3)* is taken as it lands from the gas, with no full bond from its Si to the slab. A form with one may be much lower, and may be the one in which it lands on another face.", "Past the top further bonds part, to give Me-amd* + SiI2* + I*, so the path doesn't end at the equation's products, and any backward rate follows only from detailed balance.", "In RPBE the reactant lies above the free molecule at this structure, so that method's rates here mean little."], "run_times": ["a search for a fragment's poses with the learned potential PET-MAD (115 atoms): 1,118 s on 16 vCPUs (Intel Xeon).", "a search for a step's saddles with the learned potential PET-MAD (115 atoms): 3,921 s on 16 vCPUs (Intel Xeon).", "rev-vdW-DF2 search for a saddle and its ends in our DFT code, with the learned potential PET-MAD choosing the steps (115 atoms): 9,218 s on 16 vCPUs (AMD EPYC).", "rev-vdW-DF2 relaxation of a slab in our DFT code (96 atoms): 34 s on 16 vCPUs (AMD EPYC).", "rev-vdW-DF2 single point on a slab in our DFT code, with a search for lower electronic states, 3 runs (96 to 115 atoms): 38 to 681 s each on 16 vCPUs (AMD EPYC, Intel Xeon).", "r²SCAN+rVV10 single point on a slab in our DFT code, with a search for lower electronic states, 2 runs (96 to 115 atoms): 191 to 236 s each on 16 vCPUs (AMD EPYC).", "optB88-vdW single point on a slab in our DFT code, with a search for lower electronic states, 2 runs (96 to 115 atoms): 39 to 66 s each on 16 vCPUs (AMD EPYC, Intel Xeon).", "RPBE single point on a slab in our DFT code, with a search for lower electronic states, 2 runs (96 to 115 atoms): 37 to 42 s each on 16 vCPUs (AMD EPYC).", "searches for saddles and their ends with a learned potential, and not DFT (115 atoms): 21 s on one shared H100.", "rev-vdW-DF2 relaxation of a held top in our DFT code, with the learned potential PET-MAD choosing the steps (115 atoms): 186 s on 16 vCPUs (Intel Xeon).", "rev-vdW-DF2 force constants of an adsorbate by finite differences in our DFT code, 4 runs (115 atoms): 799 to 1,703 s each on 16 vCPUs (AMD EPYC, Intel Xeon)."]}